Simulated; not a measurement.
{"formula": "Sr2GeAs2", "space_group": "P2_1/c", "property": "refractive index and optical absorption", "method": {"name": "r²SCAN+rVV10 by independent particles, moved to HSE06's gap, without excitons, local fields, phonons or spin–orbit coupling", "program": "dft", "known_error": "In our tests on 54 crystals with direct gaps over 1.2 eV, it missed the refractive index measured below the gap by 3% on average, while Abbe numbers were about a quarter too high, and absorption near the edge was often only half the measured."}, "notes": ["Coordinates of k are in the reciprocal axes of the conventional cell."], "caution": "The crystal's structure or ground state is in some doubt; see the notes after the results.", "structure": {"cell": {"a": 8.398, "b": 9.217, "c": 7.36, "beta": 105.68}, "sites": [["Sr", "4e", 0, 0.1365, 0.2532], ["Sr", "4e", 0.4766, 0.6635, 0.1041], ["Ge", "4e", 0.3576, 0.0385, 0.9797], ["As", "4e", 0.231, 0.606, 0.6726], ["As", "4e", 0.243, 0.1093, 0.6592]], "relaxed_in": "r²SCAN+rVV10", "starting_structure": "a guess, made by putting other elements into another crystal's structure, and relaxing or resizing it with learned potentials"}, "values": {"refractive_index_at_long_wavelengths": 3.28, "electronic_permittivity": 10.8, "refractive_index_at_589_nm": 3.55, "refractive_index_at_589_nm_by_polarisation": {"at 6° from a": 2.93, "along b": 3.24, "nearly perpendicular to the ab plane": 4.35}, "birefringence_at_long_wavelengths": 0.294, "birefringence_at_589_nm": 1.411, "abbe_number": null, "onset_of_direct_absorption_at_1_per_μm_eV": 1.33, "onset_above_band_gap_eV": 0.39, "onset_of_direct_absorption_at_10_per_μm_eV": 1.65, "direct_absorption_at_589_nm_per_μm": 23, "efficiency_of_an_ideal_solar_cell_0.5_μm_thick_by_direct_absorption_percent": 20.9}, "ground_state": {"method": "r²SCAN+rVV10", "program": "dft", "energy_above_hull_meV_per_atom": 23, "magnetic_order": "none"}, "notes_on_the_results": {"notes": ["Every transition is moved up by 0.25 eV, which makes the least direct gap 1.29 eV, as in HSE06. The band gap in HSE06 is 0.94 eV, and without phonons nothing is absorbed between the two.", "The transition across r²SCAN+rVV10's least direct gap, at a point near k = (0.36, 0, −0.28), is weak: its Kane energy 2|p|²/m is 0.17 eV, as a mean over polarisations. The first transition at that point whose mean Kane energy is 1 eV or more lies 0.83 eV higher.", "Some polarisation reaches 1 per μm at 1.31 eV, and at 1.54 eV all of them do, a spread of 0.22 eV. The first polarisation lies along b and the last along c, 90° apart.", "Up to 8 eV, the mean ε₂, smoothed by 0.1 eV, has a peak of 11 at 4.3 eV.", "Light of 589 nm lies above the direct gap, so the index there is the real part of a complex one, which we haven't tested and which can change fast with the wavelength. The mean index doesn't rise from 656 nm to 486, where it is 3.90 and 3.47, so it has no Abbe number.", "Sunlight (AM1.5G) offers 51.3 mA/cm² above the band gap of 0.94 eV, of which a film 500 nm thick on a mirror, with no reflection at its front, absorbs 35.2 by direct transitions. With only the radiative loss of a perfect absorber with that gap, a film's efficiency would be 20.9%. With so indirect a gap a real film also absorbs with a phonon's help, as silicon does, and could be far more efficient.", "The onsets share the error of HSE06's gap. In our tests on 27 semiconductors to which it gave under 1 eV, HSE06 missed the measured gap by 0.2 eV on average.", "The remaining notes are on the crystal's structure and ground state.", "At its size, the gap in r²SCAN+rVV10 is typically 20 to 40% too narrow, by our tests, and can be under half the real one."]}, "run_times": {"this_property": ["HSE06 single point with band energies (20 atoms, 36 k-points, bands at 9 k-points): 29 s on 32 vCPUs (AMD EPYC).", "r²SCAN+rVV10 single point with independent-particle optics (20 atoms, 60 k-points, 266 bands, k·p interpolation between the k-points): 61 s on 16 vCPUs (AMD EPYC).", "r²SCAN+rVV10 single point with independent-particle optics (20 atoms, 60 k-points, 1 k-point for the optics, 71 empty bands): 35 s on 16 vCPUs (AMD EPYC).", "Together these used 41 vCPU-minutes."]}}